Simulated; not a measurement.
{"material": "amorphous SiO₂/largely crystalline HfO₂ with an oxide layer of 50% Mo and 50% Pm", "family": "dipole layers between amorphous silica and largely crystalline hafnia", "design": {"dopant": "Mo", "codopant": "Pm", "share": 50}, "added_cations_1e14_per_cm2": {"Mo": 3.63, "Pm": 3.63}, "method": "Learned potentials made this structure. NEP89 quenched the two films, and PET-MAD relaxed them, and then, with every mass set to 25 u, melted the middle of the stack at 5000 K, held it at 3200 K for 4.5 ps, cooled it to 1400 K in 9 ps and then to 100 K, and relaxed it. r²SCAN in our DFT code at 500 eV (PAW, Γ point, dipole correction) then relaxed it for up to 12 steps, towards 0.12 eV/Å. Atoms tagged 0 stayed where the potentials put them, and those tagged 2 moved as one body. The undoped stacks' and crystalline oxides' values were calculated beforehand in our DFT code, with the same PAW files. A threshold shift is the vacuum step of a blank, which is the same stack with a layer of HfO₂, less this stack's. The learned potential is poor for open 4f shells, so it melted La in place of Pm, and only the DFT relaxation tells the two apart. There Pm is trivalent, with its 4f electrons held in the core, so their levels are left out of the gap.", "check_against_measurements": "This method missed its check: for six elements, differences between mean shifts were 0.32 V off, where 0.25 was allowed and predicting no change gives 0.44. That supports a large change's direction, and not its size. The other quantities are unchecked. No measured shift was compared for Mo. No measured shift was compared for Pm.", "limits": "There is no silicon channel, gate metal or fixed charge, and the layer was put at the interface by hand. The potentials have no explicit long-range electrostatics. PET-MAD's energies favour large dipoles more than r²SCAN's do, so it probably exaggerates differences between layers. The slab's free faces can set its gap. The melt's height is fixed by an assumed volume for each oxide, which the added thickness mostly repeats.", "note": "This is one small glass. Its step scatters from glass to glass by 0.6 to 1.2 V, depending on the layer, so only the mean of many is a prediction. A state's shares are as our DFT code divides it among the atoms, and another division would give other shares.", "caution": "Some of these results are doubtful; see the notes after them.", "zero_of_the_shifts": "The blank only adds HfO₂ to HfO₂, which should shift nothing, yet its vacuum step lies 0.26 ± 0.05 V from that of the stack with no layer, for an unknown cause. So the zero of these shifts is unsure by about that much, and those from the blank were mostly more negative than the measured ones.", "threshold_shift_of_all_cells_V": {"mean": -0.366, "standard_error": 0.074, "cells": 124, "mean_from_the_stack_with_no_layer": -0.095}, "r2SCAN": {"vacuum_step_hafnia_less_silica_eV": -1.843, "slab_gap_eV": 1.575, "highest_filled_state_shares": {"O": 0.94, "Si": 0.03, "Hf": 0.0, "Pm": 0.03, "Mo": 0.0}, "lowest_empty_state_shares": {"O": 0.41, "Si": 0.0, "Hf": 0.02, "Pm": 0.01, "Mo": 0.55}, "threshold_shift_V": 0.892, "largest_force_left_eV_per_angstrom": 0.181, "dopants": {"Mo": {"effective_coordination_number": 3.84, "oxygen_bond_angstrom": 1.777, "share_of_its_oxygens_on_Si": 0.12, "share_of_its_oxygens_on_Hf": 0.38}, "Pm": {"effective_coordination_number": 5.33, "oxygen_bond_angstrom": 2.362, "share_of_its_oxygens_on_Si": 0.52, "share_of_its_oxygens_on_Hf": 0.22}}, "Si_O_Si_bridges": 43, "oxygens_on_one_Si": 11, "O_O_bonds": 0}, "structure_from_the_learned_potentials": {"cell_angstrom": [10.5, 10.5, 30.0], "elements": "O O O O Si O O Si O O O Si O O Si O O Si O O O O O O O O O O Si O Si O Si O O Si O Si O O O O Si O Si O O Si O O Si Si Si O O Si O O O O O Si Si O Si Si O Si Si Si O O O O O O O O O O Hf Hf Hf Hf Hf O Hf O O Hf Hf O O O O O O O O Hf O O O Hf Hf O Hf O O Hf Hf O Hf O O Hf O O O O O O Hf O O Hf Hf Hf O O Hf Hf Hf O Hf O O O O O O O O O Pm O O Mo Pm Pm O O O Pm O O Mo Mo O O Mo O O O O O O O O O", "tags": "01000010101100001000110010110110011101110110101010101000111111100011011021212121222121112212122222112212122111122221211112211211211122221111122111111111111111111111111111", "positions_angstrom": [[1.927, 1.31, 7.632], [5.661, 7.173, 11.57], [3.949, 4.829, 5.861], [0.362, 1.265, 5.511], [1.901, 1.433, 5.999], [4.692, 8.739, 5.377], [5.294, 2.272, 16.266], [2.369, 4.428, 5.991], [1.575, 1.006, 12.224], [0.579, 6.617, 7.435], [0.249, 6.45, 12.112], [6.358, 3.464, 16.015], [9.398, 4.539, 7.212], [5.057, 4.369, 8.062], [8.849, 8.543, 6.057], [2.846, 0.21, 5.485], [0.727, 9.023, 11.927], [0.757, 1.27, 8.749], [10.086, 7.746, 5.336], [2.122, 8.178, 5.856], [9.586, 0.582, 11.612], [8.075, 6.343, 11.919], [7.41, 8.107, 5.424], [7.438, 3.297, 8.437], [5.312, 2.644, 9.933], [5.612, 6.641, 6.671], [4.581, 8.016, 9.573], [2.272, 7.419, 10.479], [5.364, 5.053, 6.631], [9.482, 4.145, 11.545], [1.453, 2.515, 12.992], [6.166, 9.104, 7.495], [8.04, 3.655, 6.96], [1.485, 3.664, 11.785], [0.291, 5.06, 9.562], [8.762, 8.167, 9.214], [9.86, 1.13, 7.944], [0.606, 0.018, 11.368], [4.886, 1.062, 11.984], [0.467, 2.546, 9.711], [2.357, 2.89, 5.438], [8.395, 9.687, 9.668], [6.861, 6.446, 10.842], [6.804, 4.389, 6.15], [0.337, 3.853, 10.643], [1.598, 4.3, 7.447], [3.616, 6.016, 11.935], [5.981, 8.136, 6.187], [7.222, 1.218, 10.939], [1.528, 5.65, 5.236], [5.595, 1.196, 10.576], [9.491, 1.085, 6.357], [6.088, 3.839, 9.205], [8.904, 10.156, 5.905], [3.611, 9.394, 7.683], [0.962, 7.053, 5.918], [2.841, 2.656, 13.778], [10.141, 7.762, 9.931], [7.534, 7.19, 9.558], [1.004, 0.061, 9.796], [6.472, 4.944, 10.314], [8.199, 10.452, 11.044], [3.951, 7.496, 11.102], [8.875, 8.168, 7.631], [4.966, 9.235, 8.574], [0.256, 5.11, 7.95], [7.87, 2.646, 16.165], [9.4, 5.614, 12.454], [3.306, 9.262, 6.083], [0.811, 7.6, 11.061], [5.302, 0.06, 9.468], [8.444, 2.309, 6.137], [2.581, 6.55, 24.702], [2.759, 7.949, 20.75], [2.576, 1.301, 24.705], [2.426, 2.688, 20.367], [6.078, 8.991, 24.76], [0.809, 0.159, 19.193], [4.326, 1.341, 22.75], [2.609, 5.445, 21.082], [9.579, 5.179, 23.23], [4.329, 2.594, 24.334], [0.83, 7.843, 24.332], [9.651, 9.287, 19.531], [7.827, 7.844, 24.332], [6.009, 7.904, 20.493], [0.868, 6.636, 20.66], [7.797, 5.514, 19.114], [7.828, 1.343, 22.75], [0.829, 2.593, 24.333], [0.816, 1.538, 20.695], [2.579, 8.991, 24.764], [0.823, 4.972, 19.399], [0.83, 4.065, 22.944], [0.825, 1.342, 22.748], [2.579, 3.742, 24.762], [9.577, 6.548, 24.702], [7.826, 6.593, 22.747], [7.742, 2.908, 18.938], [2.437, 9.409, 19.453], [6.077, 6.55, 24.702], [9.579, 3.739, 24.755], [10.186, 2.528, 18.034], [2.581, 10.429, 23.235], [7.729, 1.54, 20.642], [6.078, 1.301, 24.705], [6.078, 5.18, 23.231], [9.5, 0.393, 16.491], [4.403, 5.446, 19.123], [4.426, 6.756, 20.697], [4.411, 1.497, 20.601], [7.828, 9.316, 22.944], [6.079, 10.43, 23.234], [9.579, 8.988, 24.756], [6.079, 3.741, 24.759], [9.444, 4.253, 19.309], [4.326, 6.591, 22.745], [3.382, 8.322, 17.958], [9.657, 2.712, 20.658], [9.772, 4.971, 17.198], [6.081, 0.313, 21.023], [4.328, 4.064, 22.945], [4.328, 7.842, 24.332], [9.49, 0.18, 21.108], [0.068, 2.466, 13.777], [7.829, 2.594, 24.333], [7.763, 6.958, 20.606], [6.102, 4.221, 19.32], [4.329, 9.314, 22.946], [9.537, 7.986, 21.027], [3.791, 1.634, 17.309], [2.721, 4.252, 19.006], [9.58, 10.429, 23.232], [0.832, 9.316, 22.946], [2.579, 5.179, 23.232], [7.828, 4.066, 22.943], [6.126, 5.412, 21.085], [0.065, 7.308, 16.201], [2.602, 0.194, 21.128], [9.528, 5.463, 21.04], [2.187, 5.764, 17.471], [9.579, 1.297, 24.705], [0.828, 6.59, 22.748], [0.789, 8.1, 19.175], [3.706, 4.937, 13.68], [2.416, 2.984, 17.448], [8.309, 8.033, 18.746], [8.823, 1.613, 17.441], [3.582, 10.477, 13.363], [8.414, 2.902, 13.546], [5.533, 9.263, 14.398], [7.698, 0.539, 14.323], [1.458, 5.17, 14.876], [8.01, 6.718, 16.852], [6.274, 3.993, 14.508], [6.335, 4.605, 17.161], [4.265, 8.556, 16.418], [7.222, 9.424, 13.942], [3.694, 10.333, 16.108], [3.637, 7.409, 15.292], [0.789, 5.738, 16.388], [4.557, 2.832, 18.888], [9.13, 5.085, 13.937], [6.076, 2.792, 20.839], [3.882, 0.359, 18.91], [3.721, 8.779, 12.103], [7.629, 9.354, 12.133], [8.105, 8.267, 14.889], [8.295, 0.454, 18.843], [5.903, 8.113, 16.84]]}, "structure_after_r2SCAN": {"cell_angstrom": [10.5, 10.5, 30.0], "elements": "O O O O Si O O Si O O O Si O O Si O O Si O O O O O O O O O O Si O Si O Si O O Si O Si O O O O Si O Si O O Si O O Si Si Si O O Si O O O O O Si Si O Si Si O Si Si Si O O O O O O O O O O Hf Hf Hf Hf Hf O Hf O O Hf Hf O O O O O O O O Hf O O O Hf Hf O Hf O O Hf Hf O Hf O O Hf O O O O O O Hf O O Hf Hf Hf O O Hf Hf Hf O Hf O O O O O O O O O Pm O O Mo Pm Pm O O O Pm O O Mo Mo O O Mo O O O O O O O O O", "tags": "01000010101100001000110010110110011101110110101010101000111111100011011021212121222121112212122222112212122111122221211112211211211122221111122111111111111111111111111111", "positions_angstrom": [[1.927, 1.31, 7.632], [5.725, 7.194, 11.672], [3.949, 4.829, 5.861], [0.362, 1.265, 5.511], [1.901, 1.433, 5.999], [4.692, 8.739, 5.377], [5.6, 1.883, 15.664], [2.369, 4.428, 5.991], [1.7, 0.938, 12.202], [0.579, 6.617, 7.435], [0.277, 6.447, 12.098], [6.614, 3.113, 15.394], [9.398, 4.539, 7.212], [5.057, 4.369, 8.062], [8.849, 8.543, 6.057], [2.846, 0.21, 5.485], [0.693, 9.01, 11.914], [0.757, 1.27, 8.749], [10.086, 7.746, 5.336], [2.122, 8.178, 5.856], [9.656, 0.632, 11.603], [8.112, 6.25, 11.939], [7.41, 8.107, 5.424], [7.438, 3.297, 8.437], [5.348, 2.672, 9.986], [5.612, 6.641, 6.671], [4.632, 8.009, 9.58], [2.252, 7.438, 10.416], [5.364, 5.053, 6.631], [9.62, 4.111, 11.577], [1.64, 2.48, 12.94], [6.166, 9.104, 7.495], [8.04, 3.655, 6.96], [1.651, 3.604, 11.707], [0.331, 5.063, 9.564], [8.792, 8.204, 9.203], [9.86, 1.13, 7.944], [0.675, 0.003, 11.362], [5.135, 0.933, 11.982], [0.472, 2.537, 9.713], [2.357, 2.89, 5.438], [8.587, 9.797, 9.503], [6.893, 6.47, 10.876], [6.804, 4.389, 6.15], [0.463, 3.855, 10.626], [1.598, 4.3, 7.447], [3.722, 5.855, 11.536], [5.981, 8.136, 6.187], [7.361, 1.292, 10.825], [1.528, 5.65, 5.236], [5.705, 1.199, 10.537], [9.491, 1.085, 6.357], [6.098, 3.865, 9.202], [8.904, 10.156, 5.905], [3.611, 9.394, 7.683], [0.962, 7.053, 5.918], [3.087, 2.532, 13.627], [10.139, 7.734, 9.923], [7.535, 7.31, 9.639], [1.034, 0.058, 9.787], [6.504, 4.998, 10.272], [8.316, 10.509, 10.882], [3.936, 7.44, 11.033], [8.875, 8.168, 7.631], [4.966, 9.235, 8.574], [0.256, 5.11, 7.95], [8.172, 2.413, 15.548], [9.464, 5.583, 12.472], [3.306, 9.262, 6.083], [0.814, 7.598, 11.039], [5.355, 0.077, 9.432], [8.444, 2.309, 6.137], [2.846, 6.251, 23.982], [3.008, 7.646, 20.082], [2.841, 1.002, 23.984], [2.674, 2.371, 19.683], [6.343, 8.691, 24.04], [1.096, -0.172, 18.469], [4.59, 1.041, 22.03], [2.898, 5.14, 20.374], [9.844, 4.88, 22.51], [4.594, 2.294, 23.614], [1.095, 7.543, 23.612], [9.94, 8.944, 18.788], [8.092, 7.544, 23.612], [6.285, 7.598, 19.765], [1.145, 6.334, 19.948], [8.043, 5.196, 18.401], [8.093, 1.044, 22.029], [1.094, 2.293, 23.613], [1.058, 1.219, 19.962], [2.844, 8.691, 24.044], [1.087, 4.628, 18.776], [1.095, 3.765, 22.224], [1.09, 1.042, 22.028], [2.844, 3.442, 24.042], [9.842, 6.248, 23.982], [8.091, 6.293, 22.027], [8.011, 2.59, 18.249], [2.723, 9.095, 18.762], [6.342, 6.25, 23.982], [9.844, 3.439, 24.035], [10.502, 2.195, 17.48], [2.846, 10.13, 22.515], [8.005, 1.218, 19.921], [6.343, 1.001, 23.984], [6.343, 4.88, 22.511], [9.903, 0.182, 15.771], [4.654, 5.137, 18.411], [4.689, 6.47, 19.964], [4.682, 1.202, 19.907], [8.093, 9.016, 22.224], [6.344, 10.13, 22.514], [9.844, 8.688, 24.035], [6.344, 3.442, 24.039], [9.696, 3.943, 18.646], [4.591, 6.291, 22.025], [3.806, 7.946, 17.409], [9.897, 2.4, 20.012], [10.028, 4.652, 16.616], [6.35, 0.004, 20.312], [4.593, 3.764, 22.225], [4.593, 7.542, 23.612], [9.76, -0.141, 20.378], [0.266, 2.455, 13.741], [8.094, 2.294, 23.613], [8.036, 6.655, 19.868], [6.354, 3.916, 18.633], [4.594, 9.014, 22.225], [9.818, 7.685, 20.311], [4.025, 1.31, 16.659], [2.972, 3.938, 18.319], [9.845, 10.129, 22.512], [1.097, 9.016, 22.226], [2.844, 4.879, 22.512], [8.093, 3.766, 22.223], [6.375, 5.116, 20.374], [0.261, 7.016, 15.571], [2.849, -0.12, 20.423], [9.766, 5.171, 20.338], [2.334, 5.445, 16.799], [9.844, 0.997, 23.985], [1.092, 6.29, 22.028], [1.087, 7.768, 18.456], [3.944, 4.793, 13.303], [2.66, 2.666, 16.789], [8.632, 7.671, 18.006], [9.162, 1.318, 16.77], [3.681, 10.434, 13.202], [8.646, 2.607, 13.175], [5.624, 9.133, 14.144], [7.85, 0.354, 13.948], [1.736, 4.947, 14.186], [8.304, 6.28, 16.136], [6.532, 3.624, 13.879], [6.558, 4.3, 16.48], [4.603, 8.139, 15.805], [7.311, 9.252, 13.59], [3.799, 9.953, 15.618], [3.964, 6.895, 14.782], [0.965, 5.437, 15.687], [4.802, 2.532, 18.22], [9.25, 5.081, 13.984], [6.356, 2.483, 20.146], [4.166, 0.054, 18.257], [3.662, 8.644, 12.105], [7.703, 9.285, 11.791], [8.242, 8.095, 14.472], [8.586, 0.131, 18.104], [6.205, 7.608, 16.225]]}, "notes_on_the_results": {"known_limit": "Where our DFT code holds a lanthanide's 4f shell in the core, it uses pslibrary's PAW files with an added f projector. That projector was set by agreement with VASP, so a repeat in VASP isn't wholly independent. "}, "run_times": ["melt and quench of 2 cells with the learned potential PET-MAD, 64 runs (170 atoms): 2,472 to 7,018 s each on 4 vCPUs (AMD EPYC, Intel Xeon).", "r²SCAN relaxation in our DFT code, 126 runs (170 atoms): 130 to 1,284 s each on 16 vCPUs (AMD EPYC, Intel Xeon).", "HSE06 single point in our DFT code, 4 runs (170 atoms): 498 to 1,972 s each on 16 vCPUs (AMD EPYC, Intel Xeon)."]}